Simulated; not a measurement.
{"formula": "Y3MgRu", "space_group": "Fmmm", "property": "plasma frequency and Fermi velocity", "method": {"name": "r²SCAN", "program": "The DFT code and BoltzTraP2 26.3.1", "known_error": "In our tests on 28 metals, its plasma frequencies missed the measured ones by 13% in the median and were mostly too high, most of all in the magnets Fe and FeSn, at 1.7 and 2.6 times the measured."}, "notes": ["BoltzTraP2 interpolated the bands from 957 irreducible k-points. The sums over the Fermi surface are at 300 K, without spin–orbit coupling. The plasma frequency is Drude's, unscreened. All electrons are taken to have one mean free path λ, which isn't calculated. Correlations that make electrons heavier are left out.", "These are the figures of the magnetic order that is given, and can change much with that order."], "caution": "The crystal's structure or ground state is in some doubt; see the notes after the results.", "structure": {"cell": {"a": 6.58, "b": 9.852, "c": 16.154}, "sites": [["Y", "8i", 0, 0, 0.2045], ["Y", "16m", 0, 0.1949, 0.3871], ["Mg", "8g", 0.2078, 0, 0], ["Ru", "8f", 0.25, 0.25, 0.25]], "relaxed_in": "r²SCAN", "starting_structure": "a calculated one from the Alexandria database"}, "values": {"plasma_frequency_eV": 2.68, "rms_fermi_velocity_1e5_m_per_s": 2.74, "resistivity_times_mean_free_path_1e-16_ohm_m2": 21.0, "lowest_plasma_frequency_eV": 2.06, "highest_plasma_frequency_eV": 2.97, "resistivity_times_mean_free_path_along_best_axis_1e-16_ohm_m2": 17.7, "resistivity_times_mean_free_path_along_worst_axis_1e-16_ohm_m2": 30.8, "spin_polarisation_of_current_percent": -17}, "ground_state": {"method": "r²SCAN", "program": "dft", "energy_above_hull_meV_per_atom": 30, "magnetic_order": "ferromagnetic", "kind_of_order_is_decided_in_this_method": false}, "notes_on_the_results": {"notes": ["The plasma frequency is 2.97 eV along c, 2.90 along a and 2.06 along b, with a root mean square of 2.68.", "The resistivity times λ is 17.7 × 10⁻¹⁶ Ω m² along c, 18.6 along a and 30.8 along b, with a harmonic mean of 21.0.", "The mean plasma frequency is 1.73 eV for the majority spin and 2.04 eV for the minority spin, which add in squares. In these sums the two spins have 0.53 and 0.42 states per eV and atom, with root-mean-square velocities of 2.37 and 3.15 × 10⁵ m/s. With one relaxation time, the current's spin polarisation is 17%, in favour of the minority spin.", "The remaining notes are on the crystal's structure and ground state.", "DFT often gives a metal weak moments that the real one lacks, so this one's may not be real."]}, "run_times": {"this_property": ["r²SCAN single point with band energies, 8 runs (10 atoms, 324 k-points, spin-polarised): from 27 s (bands at 66 k-points) to 61 s (bands at 320 k-points) on 16 vCPUs (AMD EPYC), summing to 6.3 min.", "BoltzTraP2, band interpolation and Boltzmann transport, 4 runs (10 atoms, 13 bands): from 5 s (66 irreducible k-points) to 10 s (957 irreducible k-points) on 4 vCPUs (AMD EPYC), summing to 26 s.", "Together these used 1.7 vCPU-hours."]}}